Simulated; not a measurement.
{"formula": "Ca2GeSiN4", "space_group": "I-4", "property": "point defect", "of": {"defect": "Ca vacancy", "site": ["Ca", "2c", 0, 0.5, 0.25]}, "method": {"name": "r²SCAN supercell at one k-point, searched from several starting structures in PBEsol, corrected for its size, and set against HSE06's band edges", "program": "VASP 6.6.1, with our DFT code for the band edges and the permittivity, and pydefect 0.10.1 for the correction", "known_error": "This sort of defect wasn't checked systematically, but donors' levels deeper than 0.1 eV were 0.4 eV from measured ones on average, and anion vacancies' 0.6 eV, and localised holes were up to 0.8 eV too deep; formation energies were 0.5 eV off for Schottky and Frenkel pairs, nearly all in halides, and a like calculation of neutral oxygen vacancies was 0.8 eV off."}, "notes": ["At a charge of 0 or above, the vacancy's holes can bond the anions around it in many ways. So further starting structures brought those anions together, or moved one towards the empty site. The most promising new structures, if any, were also relaxed in r²SCAN, and count where it finds them clearly lower. A still lower one isn't ruled out.", "The remaining notes are on the crystal's structure and ground state.", "The gap in r²SCAN is typically 20 to 30% too narrow, by our tests."], "caution": "Some of these results are doubtful; see the notes after them.", "structure": {"cell": {"a": 5.327, "c": 7.068}, "sites": [["Ca", "2a", 0, 0, 0], ["Ca", "2c", 0, 0.5, 0.25], ["Ge", "2b", 0, 0, 0.5], ["Si", "2d", 0, 0.5, 0.75], ["N", "8g", 0.1591, 0.2599, 0.6295]], "relaxed_in": "r²SCAN", "starting_structure": "a calculated one from the Open Quantum Materials Database"}, "values": {"host_band_gap_eV": 5.01, "stable_charges": null, "transition_levels": [{"charges": "0/-1", "above_valence_band_eV": null, "below_conduction_band_eV": null}, {"charges": "-1/-2", "above_valence_band_eV": 1.05, "below_conduction_band_eV": 3.96, "kind": "hole localised at the defect"}], "formation_energy_with_fermi_level_at_valence_band_top_eV": {"+4": 1.82, "+2": 2.94, "0": null, "-1": 4.62, "-2": 5.67}, "formation_energy_with_fermi_level_in_mid_gap_eV": 0.66, "growth_for_these_energies": {"chemical_potentials_from_elements_at_0_K_eV": {"Ca": -1.62}, "in_equilibrium_with": ["the phases into which the crystal would decompose, in its place", "solid CaGeN₂ from our own calculations", "solid CaGe₂ from the Materials Project", "solid Ca₂GeN₂ from the Materials Project"]}, "unpaired_electrons": {"-1": 1, "-2": 0}, "capture_of_a_carrier": {"charge_before": -1, "captures": "electron", "zero_phonon_line_eV": 3.96, "relaxation_energy_eV": 0.77, "mean_phonon_energy_meV": 64, "huang_rhys_factor": 12.0, "classical_barrier_to_nonradiative_capture_eV": 3.32, "emission_peak_if_radiative_eV": 3.19, "emission_width_at_300_K_eV": 0.57}}, "ground_state": {"method": "r²SCAN", "program": "our DFT code", "energy_above_hull_meV_per_atom": 16, "magnetic_order": "none"}, "notes_on_the_results": {"notes": ["Charges from +4 to −2 were calculated, in a supercell of 64 atoms whose images lie 10.3 Å apart. There, at one mean-value k-point, away from Γ, VASP relaxed 32 defect structures with PBEsol, and then, with r²SCAN, the best at each charge that the defect held. A relaxation stops, often at its first step in the second functional, once it is predicted to gain under 4 meV more in the first or 8 meV in the second, and that gain is counted. One that runs out of steps may have up to 50 meV left. The size correction (after Kumagai and Oba) uses a static permittivity of 11 to 21 by axis. Of two sites it is on the one that is lowest at a charge of −2, by 0.08 eV in PBEsol. Its other charges were started only there, and on another site its levels may differ.", "Aligned by the mean electrostatic potential, HSE06's valence-band top lies 0.56 eV below r²SCAN's, and its conduction-band bottom 0.11 eV above r²SCAN's, whose gap is 4.34 eV with the supercell's settings. Unless it is said below, a deep level stays put while those edges move, so its depth changes by that edge's shift.", "The level (0/−1) isn't given: a further hole may well be held like the one before it, but this method can't show how deeply. At the level (−1/−2) the hole is localised on a single N (one with 3 Ca, 1 Ge and 1 Si neighbours). Its energy is taken from the orbital that it empties, in the distorted cell with that orbital filled, since r²SCAN would spread it out, and moves with the valence-band top from r²SCAN to HSE06.", "At a charge of −2, its 4 nearest N (at first 2.44 Å away) move about 0.1 Å outwards. At a charge of +2, one N atom nearby moves 2.1 Å, and then has 1 N at 1.25 Å. At a charge of +4, one N atom nearby moves 2.4 Å, into the empty site, and then has 1 N at 1.13 Å. At a charge of −1 the defect has the localised hole. 46% of its orbital is on one N, with 24% in all on two more N nearby. The first N's bond to Si, of 1.74 Å, lengthens by 0.02 Å, its bond to Ge, of 1.85 Å, lengthens by 0.03 Å, and its 3 bonds to Ca, of 2.29 to 2.92 Å, change by between −0.18 and +0.46 Å. The N moves 0.29 Å relative to those neighbours.", "By these energies the crystal can't form from N₂ at 1000 K and 1 bar (−1.03 eV for N), so, of the growths that its competing phases allow, the one that needs the least of that gas is taken, whether or not it is the best. These energies put the crystal 15 meV per atom above its competing phases of other formulas, which is within the functional's error, so it is taken as level with them, which narrows the chemical potentials' range or fixes them.", "At a charge of −1 the defect can capture an electron from the conduction-band bottom, which frees 3.96 eV. The atoms then move, by 2.6 amu^½ Å in mass-weighted distance, and give 0.77 eV to phonons, so the emission peaks at 3.19 eV. Of that relaxation, 0.25 eV is the correction for the cell's size, mostly for the ions' polarisation beyond it. The motion and its forces are only those within the cell. By the forces that set off that motion, the phonons' mean energy is 64 meV, and so the Huang–Rhys factor is 12. That makes the band 0.52 eV wide at half its height in the cold, and 0.57 eV at 300 K. The two states' parabolas cross 3.3 eV up, which is the classical barrier to capture without light. Any error in HSE06's gap passes into these energies. Stiff modes rule the phonons' mean energy, so the Huang–Rhys factor is a lower bound. The electron is taken from its band's edge, though by this method it first traps itself in this crystal, by 0.82 eV, which would lower the zero-phonon line by as much. In our tests in GaN, this method's emission peaks were 0.15 to 0.9 eV too low.", "Where this defect's charge is +4, +2 or +1, an atom has left its site, or a carrier lies some way off, so the defect has no clear centre. The size correction's point charge is then put at whichever of several places, among the defect's parts, makes the correction largest. One point charge describes so extended a defect only roughly, so those energies and their levels are less sure.", "A state at a charge of +3 isn't counted, since this method can't put a further, loosely held hole on the same footing as the trapped first one.", "By this method a hole also traps itself in the perfect crystal, by perhaps 0.23 eV, so no more than the rest of its depth binds it to the defect. Whether a charge more positive than 0 is stable isn't known, since that turns on an energy that this method can't give.", "These numbers aren't settled, and are only for information. The charges that came out stable are +4, +2, −1 and −2. With the Fermi level at the valence-band top, the formation energy came out at 3.72 eV at a charge of +1 and 4.53 eV or less at 0. A bound isn't a run's energy, but that of the next charge with a weakly bound carrier added. Counted from the valence-band top, the runs put the level (+4/+2) at 0.56 eV and the level (+2/−1) at 0.56 eV.", "With the Fermi level less than 2.17 eV below the conduction-band bottom its energy is below zero, so it would form until it had pushed the Fermi level back.", "The size correction reaches 1.6 eV, so the energy at a charge of +4 is less sure. Only the nearest neighbours are listed, so longer bonds may be left out. HSE06 often makes so wide a gap too narrow, by a few tenths of an eV or, in the widest, by over 2 eV, so levels may lie further from one edge or both than is given, and one just inside the true gap may be missed. The edges' error also passes into the formation energies of charged states, and of those with a shallow or localised carrier.", "At a charge of +3 another of the defect's structures may be lower than the one that was picked from the search in PBEsol, so that state's energy may be some tenths of an eV too high.", "The remaining notes are on the crystal's structure and ground state.", "The crystal lies 16 meV per atom above another structure of this formula, one from our own calculations in space group Pc."]}, "run_times": {"this_property": ["Our DFT code, r²SCAN single point (8 atoms, 108 k-points): 5 s on 4 vCPUs (AMD EPYC).", "Our DFT code, HSE06 single point with band energies (8 atoms, 4×4×4 k-mesh, bands at 2 k-points): 15 s on 16 vCPUs (AMD EPYC).", "Our DFT code, r²SCAN single point with band energies (8 atoms, 6×6×6 k-mesh, bands at 4 k-points): 7 s on 4 vCPUs (AMD EPYC).", "Our DFT code, r²SCAN DFPT Γ-point phonons, permittivity and Born charges with their ground state (8 atoms, 108 k-points, further k-points of its own for the field's response): 13 s on 16 vCPUs (AMD EPYC).", "pydefect, finite-size charge corrections, 39 runs: 2 to 4 s each on 4 vCPUs, summing to 86 s.", "Its runs, timed or not, include those on the perfect crystal, and any on an element, but not those behind its hull of competing phases."]}}